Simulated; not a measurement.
{"material": "Fm-3m PtSn₂(110) on Fm-3m TaN(100)", "family": "joints between two conductors", "design": {"substrate": "TaN Fm-3m", "film": "PtSn2", "fit": 1}, "method": "One abrupt interface between two stoichiometric slabs in vacuum, at 0 K, with the film strained to the substrate. Indices are on the axes of each space group's standard setting. Each crystal was relaxed beforehand in r²SCAN+rVV10 in VASP. The learned potential PET-MAD ranked its faces and endings, and with D3 chose the arrangement, and but for magnetic metals and some other magnets set the film's thinning and inner displacements and each slab's far face, which DFT holds as they are. r²SCAN+rVV10 in our DFT code (PAW, 480 eV, dipole correction) relaxed up to 6 Å on each side of the interface, and the same atoms of each slab alone, for up to three pairs of endings. The values are those of the pair with the highest work of separation less the cost of its two cuts, which is the potential's less what the bare slabs gain in DFT.", "check_against_measurements": {"summary": "The works were compared with published values for 30 pairs. The 6 pairs of solid elements, whose values rest on estimated surface energies, were 0.27 J/m² off (root mean square), but the 24 of a metal on a carbide, nitride or boride, mostly measured as liquid drops and then raised by 28% (the median by which the solid metals' calculated surface energies exceed their liquids' measured surface tensions), were 1.3 J/m² too high on average, and their differences hardly beat predicting none (1.15 against 1.26 J/m²). The work functions of 41 faces, nearly all of elements, were 0.31 eV off, and 0.11 eV too low on average. Works between other compounds, and the distance, are unchecked. About a fifth of the library was added after this comparison: most of its magnets, ordered alloys and semimetals, every crystal of over 24 atoms, and those with Pr, Nd or a noble gas.", "properties": {"work of separation": {"bar": "missed, with an error in a change of 1.18 J/m², against a bar of 0.45 and 1.44 for predicting no change", "least_change_taken_as_resolved": "1.45 J/m²"}, "contact potential": {"bar": "missed, with an error in a change of 0.41 eV, against a bar of 0.30 and 0.82 for predicting no change", "least_change_taken_as_resolved": "0.45 eV"}}}, "warnings": ["Nothing tests how far the two crystals would react in time, or whether this interface could be grown. Other faces, endings or oxygen contents can give very different values."], "substrate": {"formula": "TaN", "space_group": "Fm-3m", "lattice_lengths_A": [4.389, 4.389, 4.389], "face": "(100)", "cells_in_the_ending": 1, "outer_planes_before_relaxing": "TaN, TaN at 2.2 Å", "on_the_relaxed_bare_face": "each element's outermost atom lies at a depth of 0.0 Å for N and 0.4 Å for Ta", "bare_work_function_eV": 3.01}, "film": {"formula": "PtSn2", "space_group": "Fm-3m", "lattice_lengths_A": [6.455, 6.455, 6.455], "face": "(110)", "cells_in_the_ending": 1, "outer_planes_before_relaxing": "PtSn₂, PtSn₂ at 2.3 Å", "on_the_relaxed_bare_face": "each element's outermost atom lies at a depth of 0.0 Å for Sn and 0.3 Å for Pt", "note": "The lattice lengths are the unstrained crystal's, and the bare levels the strained film's.", "bare_work_function_eV": 4.49}, "fit": "2 cells of PtSn₂(110) on 6 of TaN(100), with [001] along [011], in 57.8 Å² and 108 atoms; the film is strained by +2.0% and −3.9% in the plane and +0.9% along its normal", "values": {"work_of_separation_J_per_m2": 1.62, "shortest_distance_across_A": 2.64, "contact_potential_eV": 1.49}, "standard_errors": {}, "definitions": {"work_of_separation_J_per_m2": "The energy to part the interface into two relaxed slabs, with the film still strained.", "shortest_distance_across_A": "The shortest distance between an atom of the substrate and one of the film.", "contact_potential_eV": "The film's work function less the substrate's, on the bare faces that join."}, "search": ["the learned potential PET-MAD, with D3's dispersion, relaxed 32 placings, and has a work of separation of 1.37 J/m² for this one", "TaN ends, before relaxing and in one cell of its face, in TaN, TaN at 2.2 Å", "PtSn₂ ends, before relaxing and in one cell of its face, in PtSn₂, PtSn₂ at 2.3 Å"], "other_endings": [], "bonding": "shortest distance across 2.64 Å (Pt–N, the film's atom first); contacts within 1.17 times their covalent radii and 0.7 Å of both atoms' shortest: Sn–Ta 10.4 per nm² at 2.91–3.47 Å, Pt–Ta 3.5 per nm² at 3.12–3.13 Å", "structure": {"cell_A": [[6.206, 0.0, 0.0], [0.0, 9.309, 0.0], [0.0, 0.0, 40.32]], "symbols": "Ta N Ta N Ta N Ta N Ta N Ta N Ta N Ta N Ta N Ta N Ta N Ta N Ta N Ta N Ta N Ta N Ta N Ta N Ta N Ta N Ta N Ta N Ta N Ta N Ta N Ta N Ta N Ta N Ta N Ta N Ta N Ta N Ta N Ta N Ta N Ta N Pt Sn Sn Pt Sn Sn Pt Sn Sn Pt Sn Sn Pt Sn Sn Pt Sn Sn Pt Sn Sn Pt Sn Sn Pt Sn Sn Pt Sn Sn Pt Sn Sn Pt Sn Sn", "substrate_atoms": 72, "positions_from_the_learned_potential_A": [[1.27, 1.45, 7.77], [5.93, 9.21, 7.41], [5.97, 9.23, 9.7], [1.31, 1.48, 9.95], [1.26, 1.46, 12.16], [5.91, 9.22, 11.95], [5.85, 0.02, 14.2], [1.35, 1.43, 14.4], [1.23, 1.55, 16.61], [6.08, 9.16, 16.48], [5.86, 9.26, 18.72], [1.34, 1.38, 18.77], [1.27, 4.55, 7.77], [5.93, 3.0, 7.41], [5.97, 3.02, 9.7], [1.31, 4.58, 9.95], [1.26, 4.57, 12.16], [5.91, 3.01, 11.95], [6.06, 3.09, 14.14], [1.39, 4.63, 14.49], [1.36, 4.6, 16.69], [5.92, 3.1, 16.37], [6.07, 3.05, 18.62], [1.32, 4.59, 19.0], [1.27, 7.65, 7.77], [5.93, 6.11, 7.41], [5.97, 6.13, 9.7], [1.31, 7.68, 9.95], [1.26, 7.67, 12.16], [5.91, 6.11, 11.95], [6.06, 6.08, 14.15], [1.25, 7.82, 14.32], [1.44, 7.64, 16.47], [5.97, 6.19, 16.45], [5.99, 6.01, 18.67], [1.31, 7.71, 18.54], [4.38, 1.45, 7.77], [2.83, 9.21, 7.41], [2.87, 9.23, 9.7], [4.42, 1.48, 9.95], [4.36, 1.46, 12.16], [2.8, 9.22, 11.95], [3.0, 9.22, 14.23], [4.4, 1.67, 14.31], [4.49, 1.38, 16.44], [2.77, 0.05, 16.51], [3.0, 9.21, 18.73], [4.4, 1.58, 18.53], [4.38, 4.55, 7.77], [2.83, 3.0, 7.41], [2.87, 3.02, 9.7], [4.42, 4.58, 9.95], [4.36, 4.57, 12.16], [2.8, 3.01, 11.95], [2.78, 3.07, 14.15], [4.39, 4.62, 14.38], [4.39, 4.59, 16.57], [2.9, 2.98, 16.39], [2.8, 3.1, 18.64], [4.44, 4.52, 18.77], [4.38, 7.65, 7.77], [2.83, 6.11, 7.41], [2.87, 6.13, 9.7], [4.42, 7.68, 9.95], [4.36, 7.67, 12.16], [2.8, 6.11, 11.95], [2.82, 6.24, 14.16], [4.53, 7.58, 14.35], [4.37, 7.83, 16.5], [2.95, 6.14, 16.44], [2.86, 6.05, 18.67], [4.45, 7.57, 18.58], [1.3, 2.59, 32.67], [2.88, 0.27, 32.91], [5.93, 0.26, 32.9], [4.41, 0.26, 30.45], [5.94, 2.59, 30.52], [2.87, 2.59, 30.53], [1.3, 2.59, 28.21], [2.85, 0.26, 28.21], [5.96, 0.26, 28.21], [4.41, 0.26, 25.91], [5.95, 2.59, 25.91], [2.86, 2.59, 25.91], [1.3, 2.59, 23.63], [2.84, 0.25, 23.65], [5.97, 0.25, 23.64], [4.41, 0.2, 21.4], [5.9, 2.58, 21.43], [2.91, 2.57, 21.43], [1.3, 7.25, 32.67], [2.88, 4.92, 32.91], [5.93, 4.92, 32.9], [4.41, 4.92, 30.45], [5.94, 7.25, 30.52], [2.87, 7.25, 30.53], [1.3, 7.24, 28.21], [2.85, 4.92, 28.21], [5.96, 4.92, 28.21], [4.41, 4.92, 25.91], [5.95, 7.25, 25.91], [2.86, 7.24, 25.91], [1.3, 7.24, 23.6], [2.83, 4.93, 23.63], [5.97, 4.93, 23.62], [4.39, 5.07, 21.42], [5.99, 7.29, 21.3], [2.83, 7.3, 21.32]], "relaxed_positions_A": [[1.27, 1.45, 7.77], [5.93, 9.21, 7.41], [5.97, 9.23, 9.7], [1.31, 1.48, 9.95], [1.26, 1.46, 12.16], [5.91, 9.22, 11.95], [5.83, -0.07, 14.22], [1.33, 1.35, 14.31], [1.15, 1.46, 16.51], [6.05, 9.08, 16.44], [5.8, 9.19, 18.68], [1.35, 1.41, 18.58], [1.27, 4.55, 7.77], [5.93, 3.0, 7.41], [5.97, 3.02, 9.7], [1.31, 4.58, 9.95], [1.26, 4.57, 12.16], [5.91, 3.01, 11.95], [6.11, 3.08, 14.16], [1.38, 4.66, 14.51], [1.34, 4.57, 16.74], [5.95, 3.09, 16.39], [6.07, 3.08, 18.65], [1.33, 4.56, 19.06], [1.27, 7.65, 7.77], [5.93, 6.11, 7.41], [5.97, 6.13, 9.7], [1.31, 7.68, 9.95], [1.26, 7.67, 12.16], [5.91, 6.11, 11.95], [6.05, 6.09, 14.16], [1.33, 7.75, 14.32], [1.51, 7.68, 16.52], [6.01, 6.17, 16.48], [5.99, 5.99, 18.69], [1.32, 7.7, 18.58], [4.38, 1.45, 7.77], [2.83, 9.21, 7.41], [2.87, 9.23, 9.7], [4.42, 1.48, 9.95], [4.36, 1.46, 12.16], [2.8, 9.22, 11.95], [3.02, 9.21, 14.19], [4.42, 1.66, 14.31], [4.52, 1.41, 16.47], [2.83, 0.07, 16.41], [3.08, 9.16, 18.68], [4.43, 1.58, 18.57], [4.38, 4.55, 7.77], [2.83, 3.0, 7.41], [2.87, 3.02, 9.7], [4.42, 4.58, 9.95], [4.36, 4.57, 12.16], [2.8, 3.01, 11.95], [2.74, 3.05, 14.19], [4.44, 4.55, 14.39], [4.42, 4.56, 16.66], [2.87, 2.95, 16.43], [2.85, 3.11, 18.65], [4.44, 4.52, 18.94], [4.38, 7.65, 7.77], [2.83, 6.11, 7.41], [2.87, 6.13, 9.7], [4.42, 7.68, 9.95], [4.36, 7.67, 12.16], [2.8, 6.11, 11.95], [2.9, 6.15, 14.14], [4.49, 7.55, 14.43], [4.36, 7.75, 16.63], [2.92, 6.07, 16.44], [2.84, 6.01, 18.71], [4.45, 7.46, 18.74], [1.32, 2.38, 32.79], [2.9, 0.05, 33.04], [5.95, 0.05, 33.03], [4.43, 0.05, 30.58], [5.96, 2.37, 30.65], [2.9, 2.37, 30.65], [1.32, 2.37, 28.34], [2.87, 0.05, 28.34], [5.98, 0.04, 28.34], [4.43, 0.04, 26.03], [5.97, 2.37, 26.04], [2.88, 2.37, 26.03], [1.32, 2.37, 23.75], [2.88, 0.04, 23.75], [5.98, 0.04, 23.75], [4.43, 0.02, 21.49], [5.95, 2.33, 21.46], [2.9, 2.33, 21.46], [1.32, 7.03, 32.79], [2.9, 4.7, 33.04], [5.95, 4.7, 33.03], [4.43, 4.7, 30.58], [5.96, 7.03, 30.65], [2.9, 7.03, 30.65], [1.32, 7.03, 28.34], [2.87, 4.7, 28.34], [5.98, 4.7, 28.34], [4.43, 4.7, 26.03], [5.97, 7.03, 26.04], [2.88, 7.03, 26.03], [1.32, 7.02, 23.78], [2.86, 4.7, 23.74], [5.98, 4.7, 23.73], [4.41, 4.78, 21.57], [5.99, 7.09, 21.44], [2.85, 7.1, 21.44]], "largest_force_eV_per_A": 0.076}, "run_times": ["structure search with the learned potential PET-MAD and D3 (108 atoms): 141 s on 16 vCPUs (AMD EPYC).", "r²SCAN+rVV10 relaxation of a slab in our DFT code, 3 runs (36 to 108 atoms): 78 to 770 s each on 16 vCPUs (AMD EPYC, Intel Xeon).", "r²SCAN+rVV10 single point of a slab in our DFT code, 3 runs (36 to 108 atoms): 47 to 192 s each on 16 vCPUs (AMD EPYC)."]}